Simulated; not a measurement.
{"formula": "FeMoO4F", "space_group": "C2/c", "property": "band gap and magnetic moments under pressure", "method": {"name": "r²SCAN+U (U = 2.5 eV on Fe and 2.7 eV on Mo), from cells of slightly less and more volume with the shape and atoms relaxed, at 0 K", "program": "dft", "known_error": "In our tests of r²SCAN on nine mostly stiff crystals without moments, the gap's dE/d ln V was on average 1.0 eV from the measured one and its dE/dP 7 meV per GPa, though a soft crystal's error per GPa can be many times that, and those tests say nothing of a magnet's slopes."}, "notes": ["The remaining notes are on the crystal's structure and ground state.", "In our tests on oxides, the gap in r²SCAN with a U missed measured ones by 0.5 eV on average, and was about as often too wide as too narrow.", "r²SCAN+U can choose the wrong magnetic order, or give one to a crystal that really has none."], "caution": "Some of these results are doubtful; see the notes after them.", "structure": {"cell": {"a": 7.897, "b": 7.713, "c": 7.639, "beta": 119.96}, "sites": [["Fe", "4a", 0, 0, 0], ["Mo", "4e", 0, 0.3851, 0.25], ["O", "8f", 0.0193, 0.2504, 0.4459], ["O", "8f", 0.2113, 0.4843, 0.8446], ["F", "4e", 0, 0.9419, 0.25]], "relaxed_in": "r²SCAN+U (U = 2.5 eV on Fe and 2.7 eV on Mo)", "starting_structure": "a calculated one from the Open Quantum Materials Database"}, "values": {"gap_slope_with_pressure_meV_per_GPa": 16.9, "gap_slope_with_log_volume_eV": -0.43, "least_direct_gap_slope_with_log_volume_eV": -0.99, "log_moment_slope_with_log_volume": 0.02, "hydrostatic_bulk_modulus_GPa": 25.3}, "ground_state": {"method": "r²SCAN+U", "program": "dft", "energy_above_hull_meV_per_atom": 3, "band_gap_eV": 2.91, "magnetic_order": "antiferromagnetic"}, "notes_on_the_results": {"notes": ["With 2% less and more volume (steps of 0.02 in ln V), and the shape and atoms relaxed, in the same magnetic order, the pressure changes by +0.54 and −0.47 GPa, which is a bulk modulus of 25.3 GPa. Each 1% of volume changes a by −0.08%, b by 0.88% and c by 0.07%, and the angles too.", "The r²SCAN+U gap changes by +5 meV when squeezed and by −12 meV when stretched, so dE/d ln V is −0.43 eV and dE/dP is 16.9 meV per GPa. The two sides differ, so that slope is rough.", "The least direct gap changes by +18 meV when squeezed and by −21 meV when stretched, so its dE/d ln V is −0.99 eV and its dE/dP is 39.1 meV per GPa.", "The integral of the spin density's size, which is 0.68 μB per atom, changes by −0.04% when squeezed and by +0.04% when stretched, so d ln m/d ln V is 0.02.", "A slope of under 1 eV in the volume is within the method's error, so even its sign is unsure.", "The remaining notes are on the crystal's structure and ground state.", "The crystal's relaxation began in space group P-1 with 14 atoms in the primitive cell, and ended within 0.03 Å of the higher symmetry of space group C2/c."]}, "run_times": {"this_property": ["r²SCAN+U relaxation in a fixed cell, 7 runs (28 atoms, 90 k-points, spin-polarised): from 55 s to 1.8 min (both of those: 5 steps) on 16 vCPUs, summing to 9.1 min.", "r²SCAN+U single point with band energies, 3 runs (28 atoms, 90 k-points, spin-polarised): from 47 s to 63 s (both of those: bands at 38 k-points) on 16 vCPUs (Intel Xeon), summing to 2.7 min.", "Together these used 3.1 vCPU-hours."]}}